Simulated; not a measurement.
{"formula": "V2C", "space_group": "Pbcn", "property": "the elastic constants, and the bulk, shear and Young's moduli, in HSE06", "method": {"name": "small strains in HSE06, starting from the crystal as relaxed in HSE06", "program": "dft", "run_in": "HSE06", "as_run": ["The DFT code strained the relaxed crystal in HSE06. Its stresses are corrected for a coarse k-mesh by runs of r²SCAN. r²SCAN has next to no gap there, so that correction is rough."], "in_general": "The crystal is relaxed in HSE06, with D3 dispersion if its ground state is in HSE06+D3 or has layers, chains or molecules, and strained slightly along each independent direction, in its magnetic order. Each cell's atoms are relaxed on a coarse k-mesh, and r²SCAN's change of stress on a fine one corrects for that, except in magnetic, correlated or nearly gapless insulators. The moduli are Hill's means at 0 K. The DFT code relaxes the crystal and each strained cell's atoms, and gives the stresses. Our own scripts combine them and fit the constants.", "caveats": ["Those differ slightly, which adds to the error of any difference between the runs, and can by itself fail a check."]}, "caution": "Some of these results are doubtful; see the notes after them.", "values": {"bulk_modulus_in_HSE06_in_GPa": 283, "shear_modulus_in_HSE06_in_GPa": 139, "Young's_modulus_in_HSE06_in_GPa": 358}, "structure": {"cell": {"a": 4.443, "b": 5.763, "c": 4.936}, "sites": [["V", "8d", 0.2376, 0.1148, 0.0748], ["C", "4c", 0, 0.3764, 0.25]], "relaxed_in": "HSE06", "starting_structure": "a measured one from the Crystallography Open Database"}, "notes_on_the_results": {"notes": ["The DFT code strained the relaxed crystal in HSE06. Its stresses are corrected for a coarse k-mesh by runs of r²SCAN. r²SCAN has next to no gap there, so that correction is rough.", "Elastic constants in GPa (atoms relaxed under strains of about 2%, x along a and y in the plane of a and b): C₁₁ = 505, C₁₂ = 186, C₁₃ = 161, C₂₂ = 425, C₂₃ = 229, C₃₃ = 464, C₄₄ = 143, C₅₅ = 131, C₆₆ = 157.", "A polycrystal, by Hill's mean: bulk modulus 283 GPa, shear modulus 139 GPa, Young's modulus 358 GPa, Poisson's ratio 0.29.", "With 192 k-points on the coarse mesh in place of 108, the bulk and shear moduli are 283 and 138 GPa, and single strains' stiffnesses move by up to 2%.", "Held at the hybrid's lattice and not its own, and with its atoms relaxed, r²SCAN gives a bulk modulus of 287 GPa and a shear modulus of 138 GPa."], "on_the_method": {"caveats": ["With 192 k-points on the coarse mesh in place of 108, the bulk and shear moduli are 283 and 138 GPa, and single strains' stiffnesses move by up to 2%."]}}, "run_times": {"this_calculation": ["r²SCAN relaxation in a fixed cell for the elastic constants, 7 runs (12 atoms, 1,560 k-points): from 50 s to 3.0 min (both of those: 6 steps) on 16 vCPUs, summing to 13 min.", "HSE06 relaxation in a fixed cell for the elastic constants, 6 runs (12 atoms, 108 k-points): from 4.2 min (5 steps) to 9.0 min (6 steps) on 16 vCPUs, summing to 32 min.", "r²SCAN single point for the elastic constants, 12 runs (12 atoms): from 14 s (108 k-points) to 22 s (192 k-points) on 4 vCPUs (AMD EPYC), summing to 3.7 min.", "r²SCAN single point for the elastic constants, 6 runs (12 atoms, 1,560 k-points): 16 to 37 s each on 16 vCPUs, summing to 2.7 min.", "HSE06 single point for the elastic constants, 6 runs (12 atoms, 192 k-points): 1.9 to 3.1 min each on 16 vCPUs, summing to 14 min.", "Together these used 17 vCPU-hours."]}}